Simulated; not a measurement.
{"film": "amorphous CaMgSi₂O₆", "guest": "V", "charge": "+2", "method": "Plane-wave PAW DFT in our DFT code, at Γ, in fixed periodic cells with one added atom of the guest. Many starts were proposed by a learned potential, and r²SCAN found every structure here, with a cutoff of 330 eV, coarse grids and a held total spin. Energies are single points at those structures, with a free spin and the program's search for lower electronic states, in r²SCAN, r²SCAN+rVV10 and PBEsol at 570 eV, and in HSE06 and DD-PBE0 at 510 eV. (The cutoffs are smooth, and the program's warnings quote their upper ends, 10% higher.) Another method may prefer another site, spin or path than r²SCAN's. DD-PBE0 is PBE0 with 1/ε∞ of exact exchange, here 0.38. A full shell with a wide gap was tested for a magnetic state only in r²SCAN. There is no spin–orbit coupling, and no thermal or zero-point term. A cell's highest filled and lowest empty Kohn–Sham levels are given where they lie at the guest, shifted for its images, which can put them outside the gap.", "cells": "The film is modelled by 6 periodic cells, with no surface, which were chosen from 8 for a low energy, a wide gap and few dangling bonds. First the learned potential PET-MAD-S 1.6 quenched them from the melt at a median rate of about 70 K/ps, with springs to keep hot anions from pairing. r²SCAN, in an earlier build of our DFT code, then aged each by keeping whichever of over 100 local disturbances lowered it, and r²SCAN+rVV10 relaxed it to zero stress. This record uses 2 of them.", "check_against_measurements": "This film and charge haven't been checked. In the method's main check, which it missed, singly charged ions' barriers in SiO₂ and As₂Se₃ were about a quarter too low. Six looser comparisons were from 56% too low to 31% too high, and four disputed or doubtful measurements were missed by factors of 2 to 9.", "known_errors": "Cells' barriers scatter by a median 21% of their mean. A missed chain leaves a barrier too high, and a missed site too low. Searched twice as hard from another seed, 11 barriers under 2.8 eV moved by a mean of 7% (37% at worst). Higher ones are usually too high: 11 moved by a mean of 12% (39% at worst), mostly downwards. The RPA, at r²SCAN's structures, differed from 113 full shells' barriers by a mean of 4%, and VASP's r²SCAN from 14 barriers by 1%. In cells four times as large, 9 barriers at charge +1 moved by a mean of 1.4%, and 3 other saddles weren't found again. Real films have rarer and deeper traps, and other defects, than a few small cells do.", "film_alone": {"atoms_in_a_cell": {"Ca": 11, "Mg": 11, "O": 66, "Si": 22}, "density_g_per_cm3": 2.88, "r²SCAN_permittivity_at_Γ_as_a_median_of_three_cells": {"static": 7.91, "optical": 2.63}, "gap_at_Γ_eV": {"r²SCAN": 4.8, "r²SCAN+rVV10": 4.7, "PBEsol": 4.13, "HSE06": 5.9, "DD-PBE0": 7.95}}, "definitions": "A cell's barrier is the highest top on the lowest chain of hops found that takes the guest from its lowest site to a site at least 10 Å away, and counts from the lowest site. The search, in r²SCAN, pulled the guest from the low sites in many directions, ran elastic bands between some of them, converged the saddles that mattered, and relaxed to both sides of each. The other methods were run only at the first site and r²SCAN's one or two highest tops, so they can miss their own highest. It's that atom's own barrier, with no field and no other defect. The charge is the whole cell's, and the barrier has no correction for its images. The film's strain energy is that of its atoms as they stand, with the guest taken away, over the untouched film. Its lasting change compares the last site with the first, each emptied and relaxed. Two of the film's atoms count as bonded up to 0.33 Å over their covalent radii's sum, unless both are Si, Ge, B or P and they share two or more N, O or C neighbours. A bond is listed as broken or made only if their distance also changes by over 0.5 Å, and a metal's contacts with metals, Si or Ge aren't listed.", "this_charge's_mean_energy_over_the_stablest_at_mid-gap_eV": {"r²SCAN": 0.0, "HSE06": 0.14}, "mean_barrier_eV": {"r²SCAN": 2.87, "r²SCAN+rVV10": 2.88, "PBEsol": 2.63, "HSE06": 2.84, "DD-PBE0": 2.86}, "methods_spread_percent_of_r²SCAN's": 9, "methods_agree_on_the_cells'_order": true, "rates": {"about": "log₁₀ of the rate a second of such a move, from each method's mean barrier, with an assumed prefactor of 10¹³ a second, no field, and the film and the charge unchanged. An error of 0.2 eV is 1.5 powers of ten at 400 °C.", "100 °C": {"r²SCAN": -25.8, "r²SCAN+rVV10": -25.9, "PBEsol": -22.5, "HSE06": -25.4, "DD-PBE0": -25.6, "r²SCAN's_slowest_and_fastest_cells": [-27.3, -24.4]}, "400 °C": {"r²SCAN": -8.5, "r²SCAN+rVV10": -8.6, "PBEsol": -6.7, "HSE06": -8.3, "DD-PBE0": -8.4, "r²SCAN's_slowest_and_fastest_cells": [-9.3, -7.7]}}, "by_cell": {"cell 1": {"search": "8 paths that a learned potential proposed, 430 pulls and 14 bands met 183 sites and 45 converged saddles, in 16,110 force calls, of which the last 3,986 gained little or nothing.", "barrier_eV": {"r²SCAN": 2.77, "r²SCAN+rVV10": 2.79, "PBEsol": 2.56, "HSE06": 2.61, "DD-PBE0": 2.46}, "r²SCAN": {"lowest_site": {"film's_bonds_changed": {"broken": {"Ca–O": 7, "Mg–O": 1}, "made": {"Ca–O": 4, "Mg–O": 2}}, "neighbours_Å": "O 2.10, O 2.14, O 2.17, O 2.20, O 2.27, O 2.30", "guest's_Bader_charge_e": 1.52, "cell's_moment_μB": 3.0, "guest's_Hirshfeld_moment_μB": 2.62, "highest_filled_level": {"over_the_film's_valence_edge_eV": 2.59, "share_on_the_guest": 0.83}, "film's_strain_energy_eV": 3.78, "atoms_within_3.6_Å_of_the_guest_xyz": "O -0.80 -1.85 0.59; O 0.66 2.04 -0.11; O 2.06 -0.57 0.37; O 0.36 0.28 2.15; O -0.32 -0.30 -2.23; O -2.10 0.56 0.75; Si 1.89 -0.31 1.99; Mg -1.46 -0.73 2.36; Ca -0.97 2.24 1.87; Ca 0.67 1.94 -2.50; Si -1.80 -0.93 -2.61; O -2.93 -0.25 -1.66; Si -3.35 0.56 -0.31; Ca 1.61 -1.72 -2.50; Si -0.67 -3.43 0.65"}, "highest_top": {"distance_from_the_lowest_site_Å": 6.7, "film's_bonds_changed_since_then": {"broken": {"Ca–O": 7, "Mg–O": 3}, "made": {"Ca–O": 10, "Mg–O": 3}}, "neighbours_Å": "O 1.90, O 1.99, O 2.10, O 2.43, O 2.57", "guest's_Bader_charge_e": 1.48, "cell's_moment_μB": 3.0, "guest's_Hirshfeld_moment_μB": 2.6, "highest_filled_level": {"over_the_film's_valence_edge_eV": 2.1, "share_on_the_guest": 0.81}, "film's_strain_energy_eV": 5.24}, "hops": [{"top_eV": 2.43, "neighbours_at_the_top_Å": "O 1.94, O 1.99, O 2.03, O 2.10, Ca 2.90", "next_site_eV": 0.45, "neighbours_there_Å": "O 2.14, O 2.14, O 2.17, O 2.21, O 2.26, O 2.51", "guest_moves_Å": 3.5, "film's_largest_move_Å": 3.0, "lesser_sites_passed": 10}, {"top_eV": 1.23, "neighbours_at_the_top_Å": "O 2.02, O 2.05, O 2.07, O 2.34", "next_site_eV": 0.15, "neighbours_there_Å": "O 2.04, O 2.09, O 2.09, O 2.19, O 2.27", "guest_moves_Å": 2.9, "film's_largest_move_Å": 1.5, "lesser_sites_passed": 2}, {"top_eV": 1.5, "top_is": "the highest point of a pull or a band, as no saddle converged", "neighbours_at_the_top_Å": "O 2.04, O 2.04, O 2.04, O 2.44", "next_site_eV": 0.76, "neighbours_there_Å": "O 2.07, O 2.08, O 2.15, O 2.16, O 2.24", "guest_moves_Å": 0.8, "film's_largest_move_Å": 1.1}, {"top_eV": 2.77, "neighbours_at_the_top_Å": "O 1.90, O 1.99, O 2.10, O 2.43, O 2.57", "next_site_eV": 1.53, "neighbours_there_Å": "O 2.03, O 2.07, O 2.07, O 2.13, O 2.27", "guest_moves_Å": 4.7, "film's_largest_move_Å": 1.8, "lesser_sites_passed": 6}, {"top_eV": 1.95, "neighbours_at_the_top_Å": "O 2.00, O 2.05, O 2.10, O 2.33, O 2.74", "next_site_eV": 1.63, "neighbours_there_Å": "O 2.05, O 2.09, O 2.11, O 2.17, O 2.54, O 2.66, O 2.78", "guest_moves_Å": 1.7, "film's_largest_move_Å": 0.4, "lesser_sites_passed": 1}, {"top_eV": 2.42, "neighbours_at_the_top_Å": "O 2.08, O 2.09, O 2.13, O 2.16, O 2.38, Si 2.39", "next_site_eV": 1.8, "neighbours_there_Å": "O 1.99, O 2.13, O 2.13, O 2.15, O 2.31, Ca 3.06", "guest_moves_Å": 2.3, "film's_largest_move_Å": 1.0}], "film's_bonds_changed_at_the_end": {"broken": {"Ca–O": 5, "Mg–O": 2}, "made": {"Ca–O": 6, "Mg–O": 1}}, "lasting_change_in_the_film_eV": -0.56}}, "cell 2": {"search": "15 paths that a learned potential proposed, 1568 pulls (77 of them drawing together atoms of the film that had lost a bond) and 23 bands met 653 sites and 116 converged saddles, in 59,799 force calls, of which the last 14,812 gained little or nothing. It had gone on from a lower site that was found after it first ended.", "barrier_eV": {"r²SCAN+rVV10": 2.96, "PBEsol": 2.69, "HSE06": 3.08, "DD-PBE0": 3.26}, "r²SCAN": {"lowest_site": {"film's_bonds_changed": {"broken": {"Ca–O": 13, "Mg–O": 7, "Si–O": 4}, "made": {"Ca–O": 15, "Mg–O": 13, "Si–O": 3}}, "neighbours_Å": "O 2.09, O 2.20, O 2.21, O 2.26, O 2.32, O 2.33", "guest's_Bader_charge_e": 1.52, "cell's_moment_μB": 3.0, "guest's_Hirshfeld_moment_μB": 2.67, "highest_filled_level": {"over_the_film's_valence_edge_eV": 2.51, "share_on_the_guest": 0.85}, "film's_strain_energy_eV": 4.12, "atoms_within_3.6_Å_of_the_guest_xyz": "O 1.83 -0.86 -0.52; O 0.69 1.58 -1.37; O -0.84 -1.61 1.26; O -2.05 0.54 0.78; O -1.47 -0.57 -1.71; O 1.49 1.46 1.03; Si -2.35 -0.99 1.20; Si 1.80 2.19 -0.37; Mg -1.00 2.60 -1.34; Mg -1.71 2.01 1.92; O -0.78 3.13 0.51; Si 2.40 -1.10 -2.01; Si -2.39 -1.99 -1.50; O -0.22 1.58 3.14; Ca 3.36 0.16 1.09; Ca 0.08 -3.54 0.48; O -3.15 -1.72 -0.07; O 2.17 -1.84 2.19"}, "highest_top": {"distance_from_the_lowest_site_Å": 2.0, "film's_bonds_changed_since_then": {"broken": {"Ca–O": 15, "Mg–O": 4, "Si–O": 4}, "made": {"Ca–O": 11, "Mg–O": 2, "Si–O": 4}}, "neighbours_Å": "O 1.93, O 2.08, O 2.13, O 2.16, O 2.58", "guest's_Bader_charge_e": 1.4, "cell's_moment_μB": 3.0, "guest's_Hirshfeld_moment_μB": 2.56, "highest_filled_level": {"over_the_film's_valence_edge_eV": 1.36, "share_on_the_guest": 0.76}, "lowest_empty_level": {"over_the_film's_valence_edge_eV": 3.14, "share_on_the_guest": 0.68}, "film's_strain_energy_eV": 3.79, "atoms_within_3.6_Å_of_the_guest_xyz": "O -0.76 -1.64 -0.68; O -0.51 1.57 1.26; O 1.46 -0.60 -1.43; O -0.85 1.59 -1.20; Si -0.10 2.48 -0.04; Si 0.19 -1.47 -2.01; O 1.48 2.11 -0.15; Ca 1.65 0.93 2.27; Mg 2.09 1.22 -1.85; Mg -2.53 1.01 1.78; O -0.03 -2.22 2.45; O -0.49 -0.69 -3.24; O 2.39 -2.03 1.32; Mg -0.92 1.21 -3.22"}, "hops": [{"top_eV": 1.65, "neighbours_at_the_top_Å": "O 2.06, O 2.13, O 2.14, O 2.21, O 2.33, O 2.60", "next_site_eV": 0.63, "neighbours_there_Å": "O 2.07, O 2.14, O 2.15, O 2.18, O 2.31, O 2.33", "guest_moves_Å": 1.0, "film's_largest_move_Å": 2.3, "lesser_sites_passed": 7}, {"top_eV": 1.96, "top_is": "the highest point of a pull or a band, as no saddle converged", "neighbours_at_the_top_Å": "O 2.07, O 2.13, O 2.16, O 2.18, O 2.30, O 2.30", "next_site_eV": 0.39, "neighbours_there_Å": "O 2.07, O 2.13, O 2.15, O 2.19, O 2.21, O 2.35", "guest_moves_Å": 0.1, "film's_largest_move_Å": 1.0}, {"neighbours_at_the_top_Å": "O 1.93, O 2.08, O 2.13, O 2.16, O 2.58", "next_site_eV": 1.62, "neighbours_there_Å": "O 2.08, O 2.10, O 2.11, O 2.21, O 2.35, O 2.52, Ca 2.87", "guest_moves_Å": 3.5, "film's_largest_move_Å": 1.8, "lesser_sites_passed": 1}, {"top_eV": 2.64, "top_is": "the highest point of a pull or a band, as no saddle converged", "neighbours_at_the_top_Å": "O 2.12, O 2.13, O 2.13, O 2.18, O 2.48, O 2.76", "next_site_eV": 0.12, "neighbours_there_Å": "O 2.07, O 2.12, O 2.20, O 2.23, O 2.28, O 2.30", "guest_moves_Å": 4.4, "film's_largest_move_Å": 2.2, "lesser_sites_passed": 2}, {"top_eV": 1.59, "top_is": "the highest point of a pull or a band, as no saddle converged", "neighbours_at_the_top_Å": "O 2.03, O 2.12, O 2.20, O 2.24, O 2.28, O 2.29, Si 2.48", "next_site_eV": 0.86, "neighbours_there_Å": "O 2.03, O 2.09, O 2.20, O 2.23, O 2.29, O 2.45, Si 2.49", "guest_moves_Å": 0.4, "film's_largest_move_Å": 1.0, "lesser_sites_passed": 1}, {"top_eV": 2.57, "neighbours_at_the_top_Å": "O 2.04, O 2.06, O 2.07, O 2.09, O 2.74", "next_site_eV": 2.49, "neighbours_there_Å": "O 2.09, O 2.10, O 2.13, O 2.17, O 2.36, O 2.40, Si 2.41", "guest_moves_Å": 2.6, "film's_largest_move_Å": 0.8, "lesser_sites_passed": 1}], "film's_bonds_changed_at_the_end": {"broken": {"Ca–O": 8, "Mg–O": 6, "Si–O": 4}, "made": {"Ca–O": 10, "Mg–O": 4, "Si–O": 4}}, "lasting_change_in_the_film_eV": -1.77}}}, "run_times": ["further relaxations at one charge, in r²SCAN at the searches' cutoff, in our DFT code, 2 runs (111 atoms): 119 to 130 s each on one H100.", "a stretch of the search for hops, in r²SCAN at the searches' cutoff, in our DFT code, 9 runs (111 atoms): 723 to 4,230 s each on one H100.", "searches for saddles and their ends with a learned potential, and not DFT, 6 runs (111 atoms): 252 to 740 s each on one shared H100.", "saddles from proposed paths, in r²SCAN at the searches' cutoff, in our DFT code, 3 runs (111 atoms): 127 to 331 s each on one H100.", "bands that could complete a lower chain, in r²SCAN at the searches' cutoff, in our DFT code, 2 runs (111 atoms): 42 to 64 s each on one H100.", "single points in r²SCAN, with the search for lower states, in our DFT code, 9 runs (110 to 111 atoms): 77 to 939 s each on 8 vCPUs (AMD EPYC 9755).", "single points in r²SCAN, then r²SCAN+rVV10, then PBEsol, with the search for lower states, in our DFT code, 4 runs (111 atoms): 179 to 292 s each on 8 vCPUs (AMD EPYC 9755).", "single points in HSE06, then DD-PBE0, with the search for lower states, in our DFT code, 4 runs (111 atoms): 33 to 44 s each on one H100.", "relaxations of the film with the guest taken out, in r²SCAN at the searches' cutoff, in our DFT code, 3 runs (110 atoms): 254 to 405 s each on 4 vCPUs (AMD EPYC 9755)."]}